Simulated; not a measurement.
{"series": "Core levels after adsorption of the metal carbonyls on hydroxylated monoclinic ZrO₂(-111), with 4.5 bridging OH per nm²", "what_changes": "the metal", "about": "These values are gathered from the members' own records, and the series may have further members that aren't given here. A pair of members is compared in the methods that have both. The methods disagree on it if two put it in opposite orders, each by more than any stated margin, and it's otherwise too close to tell if one is within that margin. Signs are counted likewise. A percentage is null where the mean size is within the margin. Agreement between methods doesn't show that they're right.", "quantities": [{"quantity": "O 1s binding energy from the clean face's vacuum level, in eV", "methods_and_checks": ["Plane-wave PAW DFT in VASP 6.6.1, as the difference of total energies with and without a core hole, corrected on a surface for the hole's periodic images. Each functional takes the same structure, which r²SCAN+rVV10 in our DFT code relaxed, mostly from a learned potential's proposal. Each element's binding energies are tied to one measured line, so the functionals' agreement on their size shows little, and it's their changes between members that test them. The runs have a frozen core, and on our test molecules r²SCAN's 2p shifts of Al, Si, P and S were on average 6 to 7% larger than all-electron PySCF's, by up to 0.6 eV, and some metals' were off by as large a share or more. A small shift whose initial- and final-state parts nearly cancel can be off by a larger one. A member with unlike atoms of an element gives the sort that its note names. Unless the quantity names an element, that atom can be of another element from one member to the next, as the one that binds comes first. Outside metals each face has its own zero, its vacuum level, so a change of binding energy between faces includes that of their potentials, and spectra wouldn't show it as it stands. Members can differ in their site and coverage, and their own records have the known errors."], "members": [{"member": "Mo(CO)6", "note": "", "r²SCAN": 539.11, "HSE06": 539.11, "PBEsol": 539.05}, {"member": "W(CO)6", "note": "1s of O in W(CO)6, bonded to C, and to Zr of the surface; its sort is unchecked against measurements", "r²SCAN": 539.04, "HSE06": 539.03, "PBEsol": 538.99}], "agreement": {"margin": 0.1, "all methods": {"on_each_member's_sign": {"agree": 2, "disagree": 0}, "on_each_pair's_order": {"agree": 0, "disagree": 0, "too_close_to_tell": 1}}, "HSE06 against r²SCAN": {"on_each_member's_sign": {"agree": 2, "disagree": 0}, "on_each_pair's_order": {"agree": 0, "disagree": 0, "too_close_to_tell": 1}, "mean_difference": -0.005, "mean_absolute_difference_as_percent_of_the_mean_size": 0.0, "mean_absolute_difference_in_changes_between_members_as_percent_of_their_mean_size": null}, "PBEsol against r²SCAN": {"on_each_member's_sign": {"agree": 2, "disagree": 0}, "on_each_pair's_order": {"agree": 0, "disagree": 0, "too_close_to_tell": 1}, "mean_difference": -0.055, "mean_absolute_difference_as_percent_of_the_mean_size": 0.0, "mean_absolute_difference_in_changes_between_members_as_percent_of_their_mean_size": null}}}, {"quantity": "C 1s binding energy from the clean face's vacuum level, in eV", "methods_and_checks": ["Plane-wave PAW DFT in VASP 6.6.1, as the difference of total energies with and without a core hole, corrected on a surface for the hole's periodic images. Each functional takes the same structure, which r²SCAN+rVV10 in our DFT code relaxed, mostly from a learned potential's proposal. Each element's binding energies are tied to one measured line, so the functionals' agreement on their size shows little, and it's their changes between members that test them. The runs have a frozen core, and on our test molecules r²SCAN's 2p shifts of Al, Si, P and S were on average 6 to 7% larger than all-electron PySCF's, by up to 0.6 eV, and some metals' were off by as large a share or more. A small shift whose initial- and final-state parts nearly cancel can be off by a larger one. A member with unlike atoms of an element gives the sort that its note names. Unless the quantity names an element, that atom can be of another element from one member to the next, as the one that binds comes first. Outside metals each face has its own zero, its vacuum level, so a change of binding energy between faces includes that of their potentials, and spectra wouldn't show it as it stands. Members can differ in their site and coverage, and their own records have the known errors."], "members": [{"member": "Mo(CO)6", "note": "Its energy was slow to settle, probably as electrons drifted into a level that the hole pulls down, so every functional's value may include some or all of that transfer.", "HSE06": 293.21, "PBEsol": 292.73}, {"member": "W(CO)6", "note": "1s of C in W(CO)6, bonded to O and W; its own record has a doubt; its sort is unchecked against measurements. Its energy was slow to settle, probably as electrons drifted into a level that the hole pulls down, so every functional's value may include some or all of that transfer.", "r²SCAN": 292.77, "HSE06": 293.17, "PBEsol": 292.7}]}, {"quantity": "shift from the substrate's own line, of a surface atom that the species has changed, in eV", "methods_and_checks": ["Plane-wave PAW DFT in VASP 6.6.1, as the difference of total energies with and without a core hole, corrected on a surface for the hole's periodic images. Each functional takes the same structure, which r²SCAN+rVV10 in our DFT code relaxed, mostly from a learned potential's proposal. Each element's binding energies are tied to one measured line, so the functionals' agreement on their size shows little, and it's their changes between members that test them. The runs have a frozen core, and on our test molecules r²SCAN's 2p shifts of Al, Si, P and S were on average 6 to 7% larger than all-electron PySCF's, by up to 0.6 eV, and some metals' were off by as large a share or more. A small shift whose initial- and final-state parts nearly cancel can be off by a larger one. A member with unlike atoms of an element gives the sort that its note names. Unless the quantity names an element, that atom can be of another element from one member to the next, as the one that binds comes first. Outside metals each face has its own zero, its vacuum level, so a change of binding energy between faces includes that of their potentials, and spectra wouldn't show it as it stands. Members can differ in their site and coverage, and their own records have the known errors."], "members": [{"member": "Mo(CO)6", "note": "3d5/2 of surface Zr bonded to 6 O, and to O of the species; its sort is unchecked against measurements", "r²SCAN": -0.2, "HSE06": -0.21, "PBEsol": -0.18}, {"member": "W(CO)6", "note": "3d5/2 of surface Zr bonded to 6 O, and to O of the species; its sort is unchecked against measurements", "r²SCAN": -0.21, "HSE06": -0.21, "PBEsol": -0.18}], "agreement": {"margin": 0.1, "all methods": {"on_each_member's_sign": {"agree": 2, "disagree": 0}, "on_each_pair's_order": {"agree": 0, "disagree": 0, "too_close_to_tell": 1}}, "HSE06 against r²SCAN": {"on_each_member's_sign": {"agree": 2, "disagree": 0}, "on_each_pair's_order": {"agree": 0, "disagree": 0, "too_close_to_tell": 1}, "mean_difference": -0.005, "mean_absolute_difference_as_percent_of_the_mean_size": 2.4, "mean_absolute_difference_in_changes_between_members_as_percent_of_their_mean_size": null}, "PBEsol against r²SCAN": {"on_each_member's_sign": {"agree": 2, "disagree": 0}, "on_each_pair's_order": {"agree": 0, "disagree": 0, "too_close_to_tell": 1}, "mean_difference": 0.025, "mean_absolute_difference_as_percent_of_the_mean_size": 12.2, "mean_absolute_difference_in_changes_between_members_as_percent_of_their_mean_size": null}}}]}